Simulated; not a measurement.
{"formula": "RbNa2LiH4", "space_group": "Cmcm", "property": "Bader charges", "method": {"name": "r²SCAN, with Bader's analysis of the density", "program": "our DFT code", "known_error": "In our tests on over 100 crystals, our DFT code's and VASP's mean charges of an element differed by 0.01 e in the median, and by about 0.3 e at most, in perchlorates, where our DFT code's match a calculation with all the electrons."}, "notes": ["A Bader charge is not an oxidation state: in a salt it's usually smaller, and in an alloy it also counts how the atoms share the space.", "Our own script averages the atoms' charges, and gives any maximum of the density on a bond between two like atoms of a non-metal or metalloid to those atoms.", "The remaining notes are on the crystal's structure and ground state.", "The gap in r²SCAN is typically 20 to 30% too narrow, by our tests."], "values": {"mean_charges_e": {"Rb": 0.76, "Na": 0.83, "Li": 0.86, "H": -0.82}, "mean_basin_volumes_Å3": {"Rb": 27.6, "Na": 10.2, "Li": 3.8, "H": 18.2}}, "structure": {"cell": {"a": 3.516, "b": 12.096, "c": 11.718}, "sites": [["Rb", "4c", 0, 0.0987, 0.25], ["Na", "8f", 0, 0.3642, 0.0441], ["Li", "4c", 0, 0.8281, 0.25], ["H", "4a", 0, 0, 0], ["H", "4c", 0, 0.4014, 0.25], ["H", "8f", 0, 0.2559, 0.6188]], "relaxed_in": "r²SCAN", "starting_structure": "a calculated one from the Alexandria database"}, "ground_state": {"method": "r²SCAN", "program": "our DFT code", "energy_above_hull_meV_per_atom": 20, "magnetic_order": "none"}, "run_times": {"this_property": ["Our DFT code, r²SCAN single point with Bader charges (16 atoms, 180 k-points): 23 s on 4 vCPUs (Intel Xeon)."]}}